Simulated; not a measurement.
{"formula": "BaNbTeO6", "space_group": "P-31c", "property": "magnetic ground state among collinear orders", "method": {"name": "r²SCAN", "program": "dft", "known_error": "On oxides and halides that come out as metals without a U in our tests, it told rightly whether a magnet has a net moment or is an antiferromagnet in 25 of 44, and gave moments to 32 of 38 that have no magnetic order. Its competing phases and elements may have used any of our builds. Put on one zero, their energies agreed within 0.13 meV per atom in nine of ten, but about one magnetic run in fifty ended in another state."}, "notes": ["The values leave out spin–orbit coupling."], "caution": "Some of these results are doubtful; see the notes after them.", "structure": {"cell": {"a": 5.436, "c": 11.316}, "sites": [["Ba", "2b", 0, 0, 0], ["Nb", "2c", "1/3", "2/3", 0.25], ["Te", "2d", "2/3", "1/3", 0.25], ["O", "12i", 0.0013, 0.3987, 0.1498]], "relaxed_in": "r²SCAN", "starting_structure": "a calculated one from the Alexandria database"}, "values": {"magnetic_order": "none", "kind_of_order_is_decided_in_this_method": true, "net_moment_μB_per_formula_unit": 0.0}, "ground_state": {"method": "r²SCAN", "program": "dft", "energy_above_hull_meV_per_atom": 130}, "notes_on_the_results": {"notes": ["No lower state came from starting with parallel spins.", "By the formula's charges, its Te has a partly filled s shell, so in the real crystal those ions may split into two valences and open a gap. In our tests BaBiO₃, SrBiO₃ and BiO₂ were metals with one Bi site, but had gaps in lower forms with two."]}}